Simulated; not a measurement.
{"material": "amorphous SiO₂/largely crystalline HfO₂ with an oxide layer of 50% Ho and 50% Tl", "family": "dipole layers between amorphous silica and largely crystalline hafnia", "design": {"dopant": "Ho", "codopant": "Tl", "share": 50}, "added_cations_1e14_per_cm2": {"Ho": 3.63, "Tl": 3.63}, "method": "Learned potentials made this structure. NEP89 quenched the two films, and PET-MAD relaxed them, and then, with every mass set to 25 u, melted the middle of the stack at 5000 K, held it at 3200 K for 4.5 ps, cooled it to 1400 K in 9 ps and then to 100 K, and relaxed it. r²SCAN in our DFT code at 500 eV (PAW, Γ point, dipole correction) then relaxed it for up to 12 steps, towards 0.12 eV/Å. Atoms tagged 0 stayed where the potentials put them, and those tagged 2 moved as one body. The undoped stacks' and crystalline oxides' values were calculated beforehand in our DFT code, with the same PAW files. A threshold shift is the vacuum step of a blank, which is the same stack with a layer of HfO₂, less this stack's. The learned potential is poor for open 4f shells, so it melted Y in place of Ho, and only the DFT relaxation tells the two apart. There Ho is trivalent, with its 4f electrons held in the core, so their levels are left out of the gap.", "check_against_measurements": "This method missed its check: for six elements, differences between mean shifts were 0.32 V off, where 0.25 was allowed and predicting no change gives 0.44. That supports a large change's direction, and not its size. The other quantities are unchecked. No measured shift was compared for Ho. No measured shift was compared for Tl.", "limits": "There is no silicon channel, gate metal or fixed charge, and the layer was put at the interface by hand. The potentials have no explicit long-range electrostatics. PET-MAD's energies favour large dipoles more than r²SCAN's do, so it probably exaggerates differences between layers. The slab's free faces can set its gap. The melt's height is fixed by an assumed volume for each oxide, which the added thickness mostly repeats.", "note": "This is one small glass. Its step scatters from glass to glass by 0.6 to 1.2 V, depending on the layer, so only the mean of many is a prediction. A state's shares are as our DFT code divides it among the atoms, and another division would give other shares.", "caution": "Some of these results are doubtful; see the notes after them.", "zero_of_the_shifts": "The blank only adds HfO₂ to HfO₂, which should shift nothing, yet its vacuum step lies 0.26 ± 0.05 V from that of the stack with no layer, for an unknown cause. So the zero of these shifts is unsure by about that much, and those from the blank were mostly more negative than the measured ones.", "threshold_shift_of_all_cells_V": {"mean": -0.807, "standard_error": 0.076, "cells": 126, "mean_from_the_stack_with_no_layer": -0.536}, "r2SCAN": {"vacuum_step_hafnia_less_silica_eV": -1.417, "slab_gap_eV": 3.481, "highest_filled_state_shares": {"O": 0.63, "Si": 0.01, "Hf": 0.01, "Tl": 0.33, "Ho": 0.02}, "lowest_empty_state_shares": {"O": 0.4, "Si": 0.0, "Hf": 0.59, "Tl": 0.01, "Ho": 0.0}, "threshold_shift_V": 0.418, "largest_force_left_eV_per_angstrom": 0.112, "dopants": {"Ho": {"effective_coordination_number": 5.56, "oxygen_bond_angstrom": 2.241, "share_of_its_oxygens_on_Si": 0.24, "share_of_its_oxygens_on_Hf": 0.76}, "Tl": {"effective_coordination_number": 3.93, "oxygen_bond_angstrom": 2.711, "share_of_its_oxygens_on_Si": 0.53, "share_of_its_oxygens_on_Hf": 0.41}}, "Si_O_Si_bridges": 45, "oxygens_on_one_Si": 6, "O_O_bonds": 0}, "structure_from_the_learned_potentials": {"cell_angstrom": [10.5, 10.5, 29.0], "elements": "O O Si Si Si Si O Si O O O Si O O O O O O O O Si Si Si Si O O O O O O O Si O O O O O O Si O Si O O O Si Si Si Si O O Si Si Si O O O Si O O O O O O Si Si Si O O O O O O Hf O O O Hf O Hf O O Hf Hf O Hf O O O O Hf O Hf Hf O O O O O O O O O O O O O O O O Hf O O Hf Hf O Hf O O O O Hf Hf Hf O Hf Hf Hf Hf O O O O O O Hf O O O O Hf Hf O O Hf Tl O Ho Ho O Ho Tl Tl O Ho O O O O O Tl", "tags": "0100001111100111010100100100001000100110110110111110111110110001001100001121112222212221222111221122212121111112122221121212122112112221121121211111111111111111", "positions_angstrom": [[1.488, 1.186, 6.886], [3.364, 1.38, 9.728], [5.208, 3.607, 6.23], [2.001, 6.512, 8.45], [0.108, 1.765, 7.58], [2.524, 10.424, 6.66], [1.609, 1.814, 11.635], [6.708, 0.592, 12.904], [2.423, 3.676, 10.116], [5.572, 9.934, 12.538], [6.517, 1.188, 14.359], [10.142, 4.735, 7.88], [2.964, 9.984, 8.178], [9.752, 8.265, 12.622], [4.608, 9.606, 10.117], [8.069, 10.217, 12.913], [0.076, 7.246, 5.086], [0.224, 6.348, 14.012], [6.92, 10.474, 6.098], [6.852, 8.522, 10.648], [5.449, 0.636, 6.432], [6.545, 5.991, 6.371], [3.618, 4.396, 10.904], [3.738, 6.014, 6.094], [5.057, 3.62, 7.846], [6.565, 3.876, 10.056], [7.717, 6.801, 5.615], [5.443, 2.107, 5.753], [2.614, 6.814, 5.262], [1.752, 9.341, 5.728], [2.425, 7.174, 9.869], [5.653, 4.68, 8.909], [9.348, 0.839, 7.071], [1.266, 7.563, 7.454], [8.889, 7.294, 9.681], [9.539, 5.99, 7.059], [3.376, 6.123, 7.68], [4.43, 7.708, 11.698], [9.28, 5.9, 10.481], [9.103, 8.836, 6.201], [5.416, 8.932, 11.284], [0.634, 1.844, 9.15], [10.342, 3.314, 7.1], [6.655, 1.676, 11.672], [6.265, 3.274, 11.581], [9.23, 7.217, 6.015], [1.958, 2.12, 10.113], [9.443, 9.8, 12.201], [4.495, 5.285, 9.851], [9.301, 4.733, 9.312], [0.76, 1.711, 13.032], [4.172, 0.146, 9.057], [2.95, 7.07, 11.407], [6.845, 3.936, 12.941], [0.231, 6.186, 11.24], [1.877, 7.79, 12.404], [0.388, 7.104, 12.587], [7.96, 9.428, 8.295], [10.163, 2.871, 13.211], [9.192, 9.786, 10.584], [6.523, 4.466, 5.804], [3.907, 4.44, 5.667], [3.986, 0.092, 5.912], [8.224, 8.765, 9.758], [1.427, 7.761, 5.838], [8.323, 10.082, 6.869], [4.608, 3.374, 11.671], [3.045, 5.526, 11.912], [5.176, 6.732, 5.904], [1.083, 5.178, 8.49], [6.45, 5.825, 8.022], [5.37, 0.556, 8.051], [7.267, 1.402, 19.752], [7.508, 8.081, 18.034], [7.418, 4.064, 22.092], [7.668, 2.901, 18.46], [3.737, 6.81, 16.68], [9.085, 7.925, 19.96], [7.419, 7.845, 23.471], [0.423, 6.598, 21.889], [3.918, 4.07, 22.101], [5.669, 5.18, 22.375], [3.917, 7.848, 23.476], [7.521, 0.215, 18.038], [5.669, 10.436, 22.383], [0.419, 4.069, 22.101], [9.168, 1.299, 23.863], [2.335, 2.534, 19.543], [2.168, 1.304, 23.871], [3.918, 2.6, 23.495], [5.669, 1.301, 23.861], [0.282, 6.542, 19.748], [7.417, 6.764, 19.76], [2.177, 0.008, 20.231], [2.169, 8.996, 23.908], [2.168, 3.748, 23.914], [5.72, 0.091, 20.224], [5.556, 2.641, 16.621], [9.165, 3.744, 23.913], [0.421, 9.323, 22.091], [3.911, 1.351, 21.908], [9.786, 8.521, 16.671], [2.167, 6.554, 23.854], [5.402, 5.652, 16.106], [7.417, 1.346, 21.906], [10.316, 3.027, 18.822], [5.361, 8.188, 16.378], [5.697, 7.831, 19.899], [3.903, 5.48, 18.184], [6.972, 6.845, 16.424], [5.463, 2.536, 19.698], [3.906, 6.599, 21.89], [9.289, 9.287, 18.427], [0.42, 7.846, 23.476], [5.671, 8.992, 23.903], [2.169, 10.442, 22.388], [7.419, 9.319, 22.084], [3.549, 8.017, 18.476], [10.436, 5.887, 17.702], [3.917, 9.323, 22.091], [2.1, 9.511, 18.108], [0.418, 2.599, 23.495], [3.85, 1.362, 19.787], [9.17, 6.549, 23.843], [9.121, 4.227, 17.887], [9.168, 5.18, 22.375], [2.168, 5.186, 22.38], [4.039, 6.568, 19.848], [5.701, 5.349, 20.242], [5.672, 3.746, 23.914], [8.854, 3.493, 16.04], [3.778, 0.218, 18.085], [5.667, 6.552, 23.841], [0.42, 1.351, 21.908], [7.418, 2.597, 23.491], [2.112, 5.801, 20.249], [0.781, 8.303, 18.993], [9.167, 8.989, 23.901], [9.119, 5.339, 20.143], [0.47, 7.003, 16.01], [9.17, 10.436, 22.384], [8.339, 6.234, 15.182], [7.417, 6.593, 21.887], [0.603, 1.499, 19.741], [3.157, 10.117, 14.303], [1.771, 1.598, 14.281], [5.599, 9.317, 18.303], [7.372, 1.775, 16.277], [2.188, 5.9, 15.905], [5.636, 4.09, 18.158], [1.695, 3.038, 16.286], [4.587, 3.599, 14.537], [9.159, 0.409, 20.161], [8.882, 4.459, 13.781], [8.387, 5.584, 11.77], [0.442, 0.252, 18.112], [7.404, 5.555, 18.008], [2.041, 8.408, 16.378], [0.098, 0.217, 12.781], [6.917, 6.962, 13.092]]}, "structure_after_r2SCAN": {"cell_angstrom": [10.5, 10.5, 29.0], "elements": "O O Si Si Si Si O Si O O O Si O O O O O O O O Si Si Si Si O O O O O O O Si O O O O O O Si O Si O O O Si Si Si Si O O Si Si Si O O O Si O O O O O O Si Si Si O O O O O O Hf O O O Hf O Hf O O Hf Hf O Hf O O O O Hf O Hf Hf O O O O O O O O O O O O O O O O Hf O O Hf Hf O Hf O O O O Hf Hf Hf O Hf Hf Hf Hf O O O O O O Hf O O O O Hf Hf O O Hf Tl O Ho Ho O Ho Tl Tl O Ho O O O O O Tl", "tags": "0100001111100111010100100100001000100110110110111110111110110001001100001121112222212221222111221122212121111112122221121212122112112221121121211111111111111111", "positions_angstrom": [[1.488, 1.186, 6.886], [3.364, 1.379, 9.716], [5.208, 3.607, 6.23], [2.001, 6.512, 8.45], [0.108, 1.765, 7.58], [2.524, 10.424, 6.66], [1.632, 1.756, 11.632], [6.636, 0.481, 12.749], [2.377, 3.648, 10.076], [5.576, 9.751, 12.503], [6.267, 1.152, 14.126], [10.142, 4.735, 7.88], [2.964, 9.984, 8.178], [9.626, 8.136, 12.648], [4.581, 9.581, 10.102], [8.074, 10.258, 12.894], [0.076, 7.246, 5.086], [-0.089, 5.988, 13.776], [6.92, 10.474, 6.098], [6.764, 8.366, 10.575], [5.449, 0.636, 6.432], [6.545, 5.991, 6.371], [3.589, 4.34, 10.854], [3.738, 6.014, 6.094], [5.057, 3.62, 7.846], [6.564, 3.814, 9.988], [7.717, 6.801, 5.615], [5.443, 2.107, 5.753], [2.614, 6.814, 5.262], [1.752, 9.341, 5.728], [2.383, 7.144, 9.886], [5.653, 4.68, 8.909], [9.348, 0.839, 7.071], [1.266, 7.563, 7.454], [8.763, 7.183, 9.571], [9.539, 5.99, 7.059], [3.376, 6.123, 7.68], [4.296, 7.663, 11.685], [9.176, 5.816, 10.392], [9.103, 8.836, 6.201], [5.35, 8.809, 11.228], [0.616, 1.808, 9.153], [10.342, 3.314, 7.1], [6.556, 1.5, 11.46], [6.213, 3.107, 11.439], [9.23, 7.217, 6.015], [1.941, 2.082, 10.104], [9.388, 9.67, 12.182], [4.499, 5.272, 9.866], [9.251, 4.641, 9.252], [0.744, 1.517, 12.988], [4.172, 0.146, 9.057], [2.838, 6.976, 11.432], [6.814, 3.736, 12.79], [0.136, 6.159, 11.076], [1.728, 7.59, 12.456], [0.207, 6.933, 12.502], [7.96, 9.428, 8.295], [10.098, 2.625, 13.171], [9.117, 9.634, 10.579], [6.523, 4.466, 5.804], [3.907, 4.44, 5.667], [3.986, 0.092, 5.912], [8.145, 8.664, 9.715], [1.427, 7.761, 5.838], [8.323, 10.082, 6.869], [4.573, 3.268, 11.548], [3.013, 5.428, 11.904], [5.176, 6.732, 5.904], [1.083, 5.178, 8.49], [6.45, 5.825, 8.022], [5.37, 0.556, 8.051], [6.678, 0.849, 19.474], [6.969, 7.56, 17.756], [6.84, 3.475, 21.792], [7.138, 2.393, 18.252], [3.212, 6.266, 16.362], [8.521, 7.385, 19.707], [6.841, 7.256, 23.171], [-0.154, 6.01, 21.59], [3.341, 3.481, 21.802], [5.091, 4.592, 22.076], [3.339, 7.259, 23.177], [6.954, -0.306, 17.766], [5.091, 9.848, 22.084], [-0.159, 3.48, 21.802], [8.59, 0.71, 23.564], [1.791, 1.965, 19.228], [1.59, 0.715, 23.571], [3.34, 2.011, 23.195], [5.091, 0.712, 23.562], [-0.272, 6.03, 19.479], [6.844, 6.232, 19.483], [1.628, -0.552, 19.947], [1.591, 8.407, 23.608], [1.591, 3.16, 23.615], [5.143, -0.481, 19.925], [5.086, 2.058, 16.437], [8.587, 3.156, 23.613], [-0.156, 8.734, 21.792], [3.333, 0.762, 21.608], [9.296, 8.126, 16.452], [1.589, 5.965, 23.555], [4.923, 5.145, 15.788], [6.839, 0.758, 21.606], [9.772, 2.502, 18.615], [4.859, 7.666, 16.088], [5.12, 7.279, 19.577], [3.403, 4.923, 17.861], [6.489, 6.332, 16.154], [4.893, 1.972, 19.411], [3.329, 6.01, 21.591], [8.724, 8.79, 18.209], [-0.157, 7.257, 23.176], [5.093, 8.403, 23.603], [1.591, 9.853, 22.089], [6.841, 8.73, 21.785], [2.988, 7.454, 18.153], [9.877, 5.393, 17.503], [3.339, 8.734, 21.792], [1.531, 8.96, 17.776], [-0.16, 2.01, 23.196], [3.292, 0.774, 19.486], [8.592, 5.96, 23.544], [8.595, 3.749, 17.726], [8.591, 4.591, 22.076], [1.59, 4.597, 22.08], [3.465, 6.001, 19.532], [5.13, 4.791, 19.951], [5.094, 3.157, 23.614], [8.404, 3.073, 15.857], [3.223, -0.355, 17.772], [5.089, 5.963, 23.542], [-0.158, 0.762, 21.609], [6.841, 2.008, 23.192], [1.549, 5.243, 19.94], [0.24, 7.78, 18.739], [8.589, 8.401, 23.601], [8.546, 4.792, 19.853], [-0.154, 6.545, 15.802], [8.592, 9.847, 22.085], [8.168, 5.86, 15.169], [6.839, 6.004, 21.588], [0.06, 0.946, 19.468], [2.961, 9.764, 14.257], [1.707, 1.351, 14.263], [5.038, 8.767, 17.995], [6.978, 1.347, 16.113], [1.572, 5.374, 15.778], [5.121, 3.547, 17.913], [1.336, 2.79, 16.386], [4.129, 2.952, 14.333], [8.59, -0.165, 19.875], [8.764, 4.151, 13.696], [8.331, 5.453, 11.694], [-0.104, -0.261, 17.847], [6.831, 5.032, 17.74], [1.513, 7.922, 16.041], [0.145, 0.018, 12.643], [6.49, 6.319, 12.877]]}, "notes_on_the_results": {"known_limit": "Where our DFT code holds a lanthanide's 4f shell in the core, it uses pslibrary's PAW files with an added f projector. That projector was set by agreement with VASP, so a repeat in VASP isn't wholly independent. "}, "run_times": ["melt and quench of 2 cells with the learned potential PET-MAD, 64 runs (160 atoms): 2,707 to 10,926 s each on 4 vCPUs (AMD EPYC, Intel Xeon).", "r²SCAN relaxation in our DFT code, 126 runs (160 atoms): 123 to 1,698 s each on 16 vCPUs (AMD EPYC, Intel Xeon).", "HSE06 single point in our DFT code, 4 runs (160 atoms): 469 to 783 s each on 16 vCPUs (AMD EPYC, Intel Xeon)."]}